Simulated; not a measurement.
{"formula": "BaS2O7", "space_group": "P-1", "property": "point defect", "of": {"defect": "Ba vacancy", "site": ["Ba", "1h", 0.5, 0.5, 0.5]}, "method": {"name": "r²SCAN supercell at one k-point, searched from several starting structures in PBEsol, corrected for its size, and set against HSE06's band edges", "program": "VASP 6.6.1, with our DFT code for the band edges and the permittivity, and pydefect 0.10.1 for the correction", "known_error": "This sort of defect wasn't checked systematically, but donors' levels deeper than 0.1 eV were 0.4 eV from measured ones on average, and anion vacancies' 0.6 eV, and localised holes were up to 0.8 eV too deep; formation energies were 0.5 eV off for Schottky and Frenkel pairs, nearly all in halides, and a like calculation of neutral oxygen vacancies was 0.8 eV off."}, "notes": ["Charges from +2 to −2 were calculated, in a supercell of 60 atoms whose images lie 10.8 Å apart. There, at one mean-value k-point, away from Γ, VASP relaxed 31 defect structures with PBEsol, and then, with r²SCAN, the best at each charge that the defect held. A relaxation stops, often at its first step in the second functional, once it is predicted to gain under 4 meV more in the first or 8 meV in the second, and that gain is counted. One that runs out of steps may have up to 50 meV left. The size correction (after Kumagai and Oba) uses a static permittivity of 4.4 to 7.7 by axis.", "The remaining notes are on the crystal's structure and ground state.", "The gap in r²SCAN is typically 20 to 30% too narrow, by our tests."], "caution": "Some of these results are doubtful; see the notes after them.", "structure": {"cell": {"a": 5.202, "b": 8.038, "c": 10.257, "alpha": 99.65, "beta": 103.44, "gamma": 108.95}, "sites": [["Ba", "1a", 0, 0, 0], ["Ba", "1h", 0.5, 0.5, 0.5], ["S", "2i", -0.007, 0.6942, 0.2783], ["S", "2i", 0.1703, 0.6917, 0.7803], ["O", "2i", 0.0018, 0.8039, 0.18], ["O", "2i", 0.195, 0.2939, 0.6408], ["O", "2i", -0.1075, 0.7036, 0.7744], ["O", "2i", 0.1736, 0.5161, 0.8345], ["O", "2i", 0.2658, 0.6976, 0.3536], ["O", "2i", 0.2116, 0.6646, 0.6448], ["O", "2i", 0.3993, 0.8399, 0.8903]], "relaxed_in": "r²SCAN", "starting_structure": "a guess, made by putting other elements into another crystal's structure, and relaxing or resizing it with learned potentials"}, "values": {"host_band_gap_eV": 7.02, "stable_charges": [0, -1, -2], "further_charges_may_be_stable": true, "transition_levels": [{"charges": "0/-1", "above_valence_band_eV": null, "below_conduction_band_eV": null}, {"charges": "-1/-2", "above_valence_band_eV": 3.17, "below_conduction_band_eV": 3.85, "kind": "hole localised at the defect"}], "formation_energy_with_fermi_level_at_valence_band_top_eV": {"0": null, "-1": 3.68, "-2": 6.85}, "formation_energy_with_fermi_level_in_mid_gap_eV": -0.17, "growth_for_these_energies": {"favours_the_defect": "most", "chemical_potentials_from_elements_at_0_K_eV": {"Ba": -8.86}, "in_equilibrium_with": ["the phases into which the crystal would decompose, in its place", "O₂ gas at 1000 K and 1 bar", "solid BaS₄O₁₃ from the Materials Project", "solid BaSO₄ from the Materials Project"]}, "opposite_growth": {"chemical_potentials_from_elements_at_0_K_eV": {"Ba": -8.37}, "in_equilibrium_with": ["the phases into which the crystal would decompose, in its place", "elemental S", "solid BaS₄O₁₃ from the Materials Project", "solid BaSO₄ from the Materials Project"], "adds_to_formation_energy_eV": 0.49}, "unpaired_electrons": {"-1": 1, "-2": 0}, "capture_of_a_carrier": {"charge_before": -1, "captures": "electron", "zero_phonon_line_eV": 3.85, "relaxation_energy_eV": 1.68, "mean_phonon_energy_meV": 91, "huang_rhys_factor": null, "classical_barrier_to_nonradiative_capture_eV": 0.7, "emission_peak_if_radiative_eV": 2.17, "emission_width_at_300_K_eV": 0.95}}, "ground_state": {"method": "r²SCAN", "program": "our DFT code", "energy_above_hull_meV_per_atom": 14, "magnetic_order": "none"}, "notes_on_the_results": {"notes": ["From another starting structure this defect rearranged the whole cell, so a lower form exists, its energies are upper limits, and its levels may be wrong.", "Aligned by the mean electrostatic potential, HSE06's valence-band top lies 0.87 eV below r²SCAN's, and its conduction-band bottom 0.26 eV above r²SCAN's, whose gap is 5.89 eV with the supercell's settings. Unless it is said below, a deep level stays put while those edges move, so its depth changes by that edge's shift.", "The level (0/−1) isn't given: a further hole may well be held like the one before it, but this method can't show how deeply. At the level (−1/−2) the hole is localised on a pair of O that were 2.43 Å apart. Its energy is taken from the orbital that it empties, in the distorted cell with that orbital filled, since r²SCAN would spread it out, and moves with the valence-band top from r²SCAN to HSE06. It isn't known whether the defect can turn positive.", "At a charge of −2, its 8 nearest O (at first 2.73 to 2.90 Å away) move about 0.15 Å outwards. At a charge of −1 the defect has the localised hole. It is shared by two O, which close from 2.43 to 2.23 Å and hold 65% and 27% of its orbital.", "These energies put the crystal 14 meV per atom above its competing phases of other formulas, which is within the functional's error, so it is taken as level with them, which narrows the chemical potentials' range or fixes them.", "At a charge of −1 the defect can capture an electron from the conduction-band bottom, which frees 3.85 eV. The atoms then move, by 8.5 amu^½ Å in mass-weighted distance, and give 1.68 eV to phonons, so the emission peaks at 2.17 eV. Of that relaxation, 0.36 eV is the correction for the cell's size, mostly for the ions' polarisation beyond it. The motion and its forces are only those within the cell. By the forces that set off that motion, the phonons' mean energy is 91 meV, and so the Huang–Rhys factor is 18. That makes the band 0.92 eV wide at half its height in the cold, and 0.95 eV at 300 K. The two states' parabolas cross 0.70 eV up, which is the classical barrier to capture without light. Any error in HSE06's gap passes into these energies. Stiff modes rule the phonons' mean energy, and far softer ones the atoms' motion, so that Huang–Rhys factor can't be trusted. The electron is taken from its band's edge, though by this method it first traps itself in this crystal, by at least 3.21 eV, which would lower the zero-phonon line by as much. In our tests in GaN, this method's emission peaks were 0.15 to 0.9 eV too low.", "At a charge of +2 and 0 at least one starting structure didn't settle, or rearranged the whole cell, and is left out. It didn't settle on every site, so a lower one may have been missed. At a charge of 0 or above, the vacancy's holes can bond the anions around it in many ways. So further starting structures brought those anions together, or moved one towards the empty site. The most promising new structures, if any, were also relaxed in r²SCAN, and count where it finds them clearly lower. A still lower one isn't ruled out.", "These further numbers aren't settled. A state at a charge of 0 isn't counted, since this method can't put a further, loosely held hole on the same footing as the trapped first one. If it is counted, then by r²SCAN's own states, at +2, 0, −1 and −2, without the trapped one, (0/−1) lies 1.35 eV above the valence-band top.", "By this method a hole also traps itself in the perfect crystal, by 1.37 eV, so no more than the rest of its depth binds it to the defect.", "These numbers aren't settled, and are only for information. With the Fermi level at the valence-band top, the formation energy came out at 3.43 eV or less at a charge of 0. A bound isn't a run's energy, but that of the next charge with a weakly bound carrier added.", "O₂ is taken as no richer than at 1000 K and 1 bar, and all else is at 0 K. With the Fermi level less than 3.60 eV below the conduction-band bottom its energy is below zero, so it would form until it had pushed the Fermi level back.", "The size correction reaches 2.0 eV, so the energy at a charge of −2 is less sure. HSE06 often makes so wide a gap too narrow, by a few tenths of an eV or, in the widest, by over 2 eV, so levels may lie further from one edge or both than is given, and one just inside the true gap may be missed. The edges' error also passes into the formation energies of charged states, and of those with a shallow or localised carrier.", "The remaining notes are on the crystal's structure and ground state.", "The crystal's relaxation moved far from the starting structure."]}, "run_times": {"this_property": ["Our DFT code, r²SCAN single point (20 atoms, 30 k-points): 9 s on 4 vCPUs (AMD EPYC).", "Our DFT code, HSE06 single point with band energies (20 atoms, 18 k-points, bands at 3 k-points): 2.8 min on 16 vCPUs (Intel Xeon).", "Our DFT code, r²SCAN single point with band energies (20 atoms, 64 k-points, bands at 4 k-points): 19 s on 16 vCPUs (Intel Xeon).", "Our DFT code, r²SCAN DFPT Γ-point phonons, permittivity and Born charges with their ground state (20 atoms, 30 k-points, further k-points of its own for the field's response): 65 s on 16 vCPUs (AMD EPYC).", "pydefect, finite-size charge corrections, 27 runs: 2 to 4 s each on 4 vCPUs, summing to 66 s.", "Its runs, timed or not, include those on the perfect crystal, and any on an element, but not those behind its hull of competing phases."]}}